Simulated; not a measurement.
{"formula": "TbScO3", "space_group": "Pnma", "property": "relaxed structure and ground state", "method": {"name": "revPBE", "program": "our DFT code", "in_general": "The crystal is relaxed with density functional theory in our DFT code, a plane-wave PAW code, using revPBE, a GGA functional, with spin. DFT starts from a learned potential's guess (PET-MAD or PET-OMat) where that lies near the starting structure, and from the starting structure too where the guess goes far. A few collinear magnetic orders are tried wherever a moment survives, and the relaxation keeps the starting symmetry unless such an order lowers it. All this is at 0 K, for perfectly ordered crystals, without zero-point energy, spin–orbit coupling, a Hubbard U or long-range dispersion forces.", "caveats": ["Holding 4f in the core can leave false steps in formation energy against La and Lu, which keep it in the valence. We haven't measured them in revPBE. A frozen 4f shell overstates the lanthanides' contraction. In our r²SCAN tests against measured cells, insulators' volumes were typically 2% too large with Pr or Nd and 1 to 2% too small with Dy to Tm, against 0.5% too large with Y, La or Lu.", "Tb's filled 4f level can really lie above the anions' bands, and narrow the gap greatly. Tb₂O₃'s measured optical gap is 3.8 eV (quoted by Gillen et al., arXiv:1208.0503), while in our test HSE06 gave 5.1 with that shell frozen.", "Our PAW files hold the 4f electrons of Tb in the core, as those of a trivalent ion, so its 4f moments and levels are left out unless a method treats that shell by name."]}, "notes": ["Tb is calculated as trivalent, with its 4f electrons held in the core, so their moment and levels are left out. Its PAW file is pslibrary's, regenerated by Quantum ESPRESSO 7.5's atomic code with an added f projector that was set by agreement with VASP."], "values": {"volume_Å3_per_atom": 12.83, "density_g_per_cm3": 6.52, "formation_energy_eV_per_atom": -3.354, "band_gap_eV": 4.49, "least_direct_gap_eV": 4.49, "magnetic_order_without_4f_moments": "none"}, "structure": {"cell": {"a": 5.782, "b": 8.065, "c": 5.502}, "sites": [["Tb", "4c", 0.0604, 0.25, 0.4795], ["Sc", "4a", 0, 0, 0], ["O", "4c", 0.4447, 0.25, 0.6282], ["O", "8d", 0.1956, 0.5677, 0.6937]], "relaxed_in": "revPBE", "starting_structure": "a measured one from the Crystallography Open Database", "before_relaxation": {"space_group": "Pnma", "cell": {"a": 5.729, "b": 7.917, "c": 5.465}, "sites": [["Tb", "4c", 0.0595, 0.25, 0.4836], ["Sc", "4a", 0, 0, 0], ["O", "4c", 0.4449, 0.25, 0.6202], ["O", "8d", 0.2007, 0.5564, 0.6918]]}}, "measured": ["Measured at an unlisted temperature: a = 5.729 Å, b = 7.917 Å and c = 5.465 Å (Liferovich and Mitchell, Journal of Solid State Chemistry 177, 2188, 2004; COD 1534045). The relaxed volume is 3.5% larger. In the measured cell, the relaxed fractional coordinates put every atom within 0.10 Å of its measured place."], "notes_on_the_results": {"notes": ["Relaxed TbScO₃: space group Pnma, 20 atoms in the primitive cell, 12.83 Å³ per atom, 6.52 g/cm³", "Neighbours: Tb has 8 O (6 at 2.26 to 2.57 and 2 at 2.93 Å) [1 more O at 3.41 Å]. Sc has 6 O (2 at 2.10, 2 at 2.13 and 2 at 2.16 Å) [ScO₆ octahedron, angles 87 to 93°]. O1 has 2 Sc at 2.16 Å and 2 Tb at 2.26 and 2.37 Å. O2 has 2 Sc at 2.10 and 2.13 Å and 3 Tb (1 at 2.29, 1 at 2.57 and 1 at 2.93 Å). The shortest Tb–Sc distance is 3.25 Å, Tb–Tb 3.84 Å and Sc–Sc 3.99 Å.", "Formation energy: −3.354 eV per atom, from hcp Tb (space group P6_3/mmc), hcp Sc (space group P6_3/mmc, ferromagnetic in revPBE, unlike the real metal) and O₂ molecules.", "Holding 4f in the core can leave false steps in formation energy against La and Lu, which keep it in the valence. We haven't measured them in revPBE. A frozen 4f shell overstates the lanthanides' contraction. In our r²SCAN tests against measured cells, insulators' volumes were typically 2% too large with Pr or Nd and 1 to 2% too small with Dy to Tm, against 0.5% too large with Y, La or Lu. Tb's filled 4f level can really lie above the anions' bands, and narrow the gap greatly. Tb₂O₃'s measured optical gap is 3.8 eV (quoted by Gillen et al., arXiv:1208.0503), while in our test HSE06 gave 5.1 with that shell frozen.", "Magnetism: no moments survive from a start with parallel spins. Tb's 4f moment is left out, since its 4f electrons are held in the core.", "Band gap (revPBE): 4.49 eV, direct, at Γ."]}, "run_times": {"this_calculation": ["Our DFT code, revPBE single point, 2 runs (20 atoms): 11 s (36 k-points, spin-polarised) and 11 s (150 k-points) on 4 vCPUs (AMD EPYC).", "Our DFT code, revPBE relaxation (20 atoms, 36 k-points, 8 steps): 32 s on 4 vCPUs (AMD EPYC).", "Our DFT code, revPBE single point with band energies, 2 runs (20 atoms, 36 k-points): 5 s (bands at 4 k-points) and 15 s (bands at 70 k-points) on 4 vCPUs (AMD EPYC).", "Together these used 4.9 vCPU-minutes."]}}